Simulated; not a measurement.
{"formula": "Na4Sc3US8", "space_group": "R-3m", "property": "orbital make-up of the electronic states", "method": {"name": "r²SCAN, with Löwdin's projections of the states", "program": "our DFT code", "known_error": "In our tests on 61 crystals, our DFT code and VASP agreed within 0.05 eV on a centre and 1 point on a share nine times in ten, but another choice of orbitals often changes a share by 10 to 60% of itself, and typically moves a centre by 0.1 eV, or by 0.3 for an early metal's d and 0.7 for a metal's p."}, "notes": ["Our DFT code projects the states on free atoms' orbitals, made orthogonal by Löwdin's method, and our own script averages over energy, so counts and shares are approximate.", "A shell's centre is the mean energy of the middle 80% of its filled states, over all its element's atoms, and its marks are the means around their 10% and 90% points. Its count includes its share of the bonds, so a formally empty shell has one too.", "Energies are from the Fermi level, and states are counted down to −12 eV, or −17 for Sc 3d, U 6d and S 3p. A shell may have gaps between its marks, so its centre is a mean and needn't be a level. Weight in a distant band can pull a mark far out, and the centre too.", "In reality the 5f states of U are much changed by spin–orbit coupling and by correlation, which are left out, so their figures are only a rough guide.", "Densities of states are of both spins, and are converged to about 5%, except beside narrow peaks and in dips. Those at the Fermi level are averaged over about 0.1 eV, so beside a steep edge they take in its tail.", "The rest of the states lies in shells that aren't named, such as most elements' outer s, or in no orbital, as between the atoms. Most metals' empty p shells aren't projected on, so their neighbours' counts and shares take in part of that weight.", "The d shells of Sc and U are wide enough to take in part of the neighbours' states, so their weight in the filled states and at the Fermi level can be too high.", "The remaining notes are on the crystal's structure and ground state.", "A partly filled 5f shell has several states in r²SCAN, and a calculation can end in one that is up to 0.1 eV per atom above the lowest, with another gap and another ranking of the magnetic orders.", "The ground state's moments on uranium are the spins alone, without the orbital moments that spin–orbit coupling brings. The real moments on uranium, and their order, may be quite different, or they may vanish.", "r²SCAN puts the filled 5f levels of uranium too high and the empty ones too low, which can close a gap, and then makes its magnetic order unreliable.", "r²SCAN can give a metal moments that are too large, or that the real one lacks, and can choose the wrong order."], "caution": "The crystal's structure or ground state is in some doubt; see the notes after the results.", "values": {"filled_shells": {"Sc 3d": {"electrons_per_atom": 1.6, "centre_eV": null, "lower_mark_eV": null, "upper_mark_eV": -2.1}, "U 6d": {"electrons_per_atom": 2.3, "centre_eV": null, "lower_mark_eV": null, "upper_mark_eV": -3.6}, "U 5f": {"electrons_per_atom": 3.1, "centre_eV": -0.92, "lower_mark_eV": -3.5, "upper_mark_eV": -0.2}, "S 3p": {"electrons_per_atom": 4.9, "centre_eV": -4.04, "lower_mark_eV": -5.3, "upper_mark_eV": -2.9}}, "states_at_the_fermi_level_per_eV_per_atom": 0.088, "mean_states_per_eV_per_atom_in_ranges_from_the_fermi_level": {"−1.5 to 0 eV": 0.12, "−0.3 to 0 eV": 0.19, "0 to 0.3 eV": 0.16, "0 to 1.5 eV": 0.69}, "shares_at_the_fermi_level_percent": {"U 5f": 38, "Sc 3d": 36, "S 3p": 12, "U 6d": 8, "the rest": 6}, "states_at_the_fermi_level_per_eV_per_atom_of_its_element": {"Sc 3d": 0.17, "U 6d": 0.12, "U 5f": 0.54, "S 3p": 0.02}}, "structure": {"cell": {"a": 7.676, "c": 19.786}, "sites": [["Na", "3a", 0, 0, 0], ["Na", "9e", 0.5, 0, 0], ["Sc", "9d", 0.5, 0, 0.5], ["U", "3b", 0, 0, 0.5], ["S", "6c", 0, 0, 0.2387], ["S", "18h", 0.1597, 0.8403, 0.0922]], "relaxed_in": "r²SCAN", "starting_structure": "a calculated one from the Alexandria database"}, "ground_state": {"method": "r²SCAN", "program": "our DFT code", "energy_above_hull_meV_per_atom": 19, "magnetic_order": "ferromagnetic", "kind_of_order_is_decided_in_this_method": false}, "notes_on_the_results": {"notes": ["Part of Sc 3d lies far down, among the s bands, which pull its lower mark down to −10.2 eV, and can pull its centre too, which comes out at −4.35 eV, so neither is given as a value.", "Part of U 6d lies far down, among the s bands, which pull its lower mark down to −13.9 eV, and can pull its centre too, which comes out at −6.17 eV, so neither is given as a value.", "Within 1.5 eV of the Fermi level the density of states, per eV and atom and averaged over about 0.1 eV, is highest (1.22) at +1.35 eV. Unaveraged, it is under 0.002, as in a gap or a very light band, from about −2.37 to −0.72 eV.", "The remaining notes are on the crystal's structure and ground state.", "The magnetic order is undecided, since the lowest states are too close to rank with confidence.", "The ground state's bands, in r²SCAN, touch or overlap only slightly, and that functional can close a real gap."]}, "run_times": {"this_property": ["Our DFT code, r²SCAN single point with density of states (16 atoms, 6×6×6 k-mesh, 11×11×11 k-mesh for the density of states, spin-polarised): 2.8 min on 16 vCPUs (Intel Xeon)."]}}